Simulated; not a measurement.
{"formula": "NbSe2", "space_group": "R3m", "property": "a calculation that gave no result", "of": {"calculation": "magnetocrystalline anisotropy", "settings": {"functional": "r2SCAN", "self-consistent": false}}, "method": {"name": "magnetocrystalline anisotropy, for the crystal as relaxed in r²SCAN+rVV10", "program": "dft"}, "notes": ["The remaining notes are on the crystal's structure and ground state.", "r²SCAN+rVV10 can give a metal moments that are too large, or that the real one lacks, and can choose the wrong order."], "caution": "The crystal's structure or ground state is in some doubt; see the notes after the results.", "structure": {"cell": {"a": 3.473, "c": 19.378}, "sites": [["Nb", "3a", 0, 0, 0], ["Se", "3a", 0, 0, 0.2474], ["Se", "3a", 0, 0, 0.4196]], "relaxed_in": "r²SCAN+rVV10", "starting_structure": "a measured one from the Crystallography Open Database"}, "ground_state": {"method": "r²SCAN+rVV10", "program": "dft", "energy_above_hull_meV_per_atom": 0, "magnetic_order": "ferromagnetic", "kind_of_order_is_decided_in_this_method": false}, "notes_on_the_results": {"notes": ["The anisotropy is not settled, since the spins' response to spin–orbit coupling could not be solved.", "The remaining notes are on the crystal's structure and ground state.", "The magnetic order is undecided, since the lowest states are too close to rank with confidence.", "The gap depends on the order: in r²SCAN+rVV10 and on the same k-points, another state, with opposed spins and no net moment, has a gap of 0.26 eV."]}, "run_times": {"this_calculation": ["r²SCAN single point with force-theorem magnetic anisotropy, stopped by an error (3 atoms, 648 k-points, spin-polarised): 9 s on 16 vCPUs (AMD EPYC)."]}}